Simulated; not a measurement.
{"formula": "Bi2O3", "space_group": "Pbcn", "property": "relaxed structure and formation energy", "method": {"name": "r²SCAN+rVV10", "program": "dft", "known_error": "On layered crystals in our tests, it missed measured formation enthalpies by 0.08 eV per atom and volumes by 1.9% on average. Its competing phases and elements may have used any of our builds. Put on one zero, their energies agreed within 0.13 meV per atom in nine of ten, but about one magnetic run in fifty ended in another state."}, "notes": ["The values with spin–orbit coupling rest on a further run, with no atom moved. All the others leave it out. In our tests on four compounds of Pb, formation energies lay 0.12 eV per atom below measured enthalpies on average without the coupling, and 0.03 below with it.", "The hull is built from a list of measured and predicted phases of these elements, in the same method. Most of those were relaxed by a learned potential and then loosely by DFT, which in a few left the potential's cell as it was.", "Without spin–orbit coupling, which lowers free atoms of Tl, Pb, Bi and Po, the cohesive energy is too high.", "A label such as O1 counts that element's sites, in the structure's order.", "The formation energy is relative to rhombohedral Bi and O₂ molecules.", "Without spin–orbit coupling, a wide gap in r²SCAN+rVV10 of an oxide of Bi is typically within about 10% of the measured edge of absorption.", "With spin–orbit coupling a gap in r²SCAN+rVV10 is usually too narrow, so it needn't be nearer the real one than the gap without."], "caution": "Some of these results are doubtful; see the notes after them.", "structure": {"cell": {"a": 9.997, "b": 5.649, "c": 6.034}, "sites": [["Bi", "8d", 0.1029, 0.2463, 0.0333], ["O", "4c", 0, 0.5546, 0.25], ["O", "8d", 0.0998, 0.1284, 0.4063]], "relaxed_in": "r²SCAN+rVV10", "before_relaxation": {"source": "a calculated one from the Alexandria database", "space_group": "Pbcn", "cell": {"a": 9.628, "b": 5.858, "c": 6.222}, "sites": [["Bi", "8d", 0.1023, 0.2455, 0.0328], ["O", "4c", 0, 0.5525, 0.25], ["O", "8d", 0.111, 0.1221, 0.4016]]}}, "values": {"formation_energy_eV_per_atom": -1.298, "energy_above_hull_meV_per_atom": 48, "cohesive_energy_eV_per_atom": 4.03, "band_gap_eV": 2.7, "gap_is_direct": false, "least_direct_gap_eV": 3.1, "density_g_per_cm3": 9.08, "volume_Å3_per_atom": 17.04, "magnetic_order": "none", "formation_energy_with_spin_orbit_eV_per_atom": -1.129, "band_gap_with_spin_orbit_eV": 2.33, "least_direct_gap_with_spin_orbit_eV": 2.72, "dimensions_of_bonding": 2, "is_polar": false, "nearest_neighbours_Å": {"Bi–O": 2.16}, "neighbours": {"Bi": "5 O at 2.16 to 2.41 Å", "O1": "4 Bi (2 at 2.29 and 2 at 2.41 Å)", "O2": "3 Bi (1 at 2.16, 1 at 2.25 and 1 at 2.35 Å)"}, "shortest_distances_of_other_pairs_Å": {"Bi–Bi": 3.33}, "lowest_mixture_of_other_formulas": [{"formula": "Bi25O38", "space_group": "P1", "share_of_atoms": 0.995, "formation_energy_eV_per_atom": -1.302, "structure_is_from": "the Materials Project"}, {"formula": "Bi", "share_of_atoms": 0.005}], "energy_above_that_mixture_meV_per_atom": -2}, "measured": ["Measured on Bi2O3 (P21/c): band gap 2.8 eV (approximate).", "Measured on Bi2O3 (β, tetragonal, P-421c): band gap 2.58 eV.", "Measured on Bi2O3 (δ): band gap 2.75 eV (indirect).", "Measured on Bi2O3 (P21/c): cohesive energy 3.61 eV per atom (heats of formation).", "Measured on Bi2O3 (P21/c): cohesive energy 1735.6 kJ/mol, or 3.5977 eV per atom (298 K, standard enthalpy of atomisation).", "Measured on Bi2O3 (P21/c): cohesive energy 1735.6 kJ/mol (298 K, standard enthalpy of atomisation).", "Measured on Bi2O3 (bismite, P21/c): density 9 g/cm³.", "Measured on Bi2O3 (α (bismite), P21/c): density 9.371 g/cm³ (298 K, X-ray density).", "Measured on Bi2O3 (α, P21/c): density 9.39 g/cm³.", "Measured on Bi2O3 (P21/c): formation enthalpy -571 kJ/mol (298 K).", "Measured on Bi2O3 (P21/c): formation enthalpy -137.8 kcal/mol, or -1.195 eV/atom.", "Measured on Bi2O3 (monoclinic, P21/c): formation enthalpy -574 kJ/mol (298 K).", "Measured on Bi2O3 (P-421c): volume 16.91 Å³/atom (diffraction).", "Measured on Bi2O3 (P-421c): volume 16.88 Å³/atom (diffraction)."], "notes_on_the_results": {"notes": ["DFT reaches this structure both by itself and after a learned potential has taken the relaxation's first steps. No distortion of lower symmetry was looked for, except any that an order of spins or orbitals brings, so the crystal may be unstable against one.", "In a separate calculation of its elastic constants at 0 K, a strain lowered the structure's energy, so it came out mechanically unstable. These values are for it undistorted.", "Through its 5 O, Bi shares a face with 1 Bi, edges with 2 Bi, and corners with 5 Bi (Bi–O–Bi 121 to 126°).", "The strongest bonds, judged by their lengths, form layers, and the shortest contact between those is Bi–O at 3.15 Å.", "The crystal lies 48 meV per atom above another structure of this formula, a measured one (COD 1526458) in space group P2_1/c. That structure has a formation energy of −1.346 eV per atom and 16.3 Å³ per atom, and is listed with 20 atoms in its primitive cell. On its own mesh of k-points, that structure's gap is 2.7 eV in r²SCAN+rVV10.", "No moments survive from a start with parallel spins.", "The band gap is indirect, from a point near k = (0, 0.07, 0) to a point near k = (0.28, 0.5, 0.3). The least direct gap lies at a point near k = (0.06, 0.23, 0.17). Here k is in the reciprocal axes of the conventional cell."]}, "run_times": {"relaxation_and_ground_state": ["The learned potential PET-MAD, first guess at the structure, which DFT may not use (20 atoms): 11 s on 4 vCPUs (AMD EPYC).", "r²SCAN+rVV10 single point, 3 runs (20 atoms): from 12 s (18 k-points) to 20 s (36 k-points, spin-polarised) on 4 vCPUs (AMD EPYC), summing to 50 s.", "r²SCAN+rVV10 relaxation, 3 runs (20 atoms): from 8 s (18 k-points, 6 steps) to 14 s (36 k-points, 9 steps) on 16 vCPUs (AMD EPYC), summing to 33 s.", "r²SCAN+rVV10 relaxation (20 atoms, 18 k-points, 4 steps): 16 s on 4 vCPUs (AMD EPYC).", "r²SCAN+rVV10 single point with band energies, 2 runs (20 atoms, 36 k-points): 7 s (bands at 67 k-points) and 8 s (bands at 24 k-points) on 16 vCPUs (AMD EPYC).", "r²SCAN+rVV10+SOC single point with band energies, 2 runs (20 atoms, 18 k-points): 17 s (bands at 17 k-points) and 19 s (with a search for the band edges over many further k-points) on 16 vCPUs (AMD EPYC).", "Together these used 28 vCPU-minutes."]}}